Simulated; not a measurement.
{"formula": "NH4CsF2", "space_group": "Pnma", "property": "doping limits", "method": {"name": "r²SCAN supercells of the charged native defects, at one k-point, corrected for their size, and set against HSE06's band edges", "program": "VASP 6.6.1, with our DFT code for the band edges and the permittivity, and pydefect 0.10.1 for the correction", "known_error": "Where two crystals' limits differed by 0.75 eV or more, the one with the lower value had reached the higher measured carrier density in 26 of 26 p-type pairs, mostly against three oxides, and 36 of 47 n-type ones, and in wide gaps the limits can be too hopeful by 0.7 eV or more."}, "notes": ["The limits are from vacancies of Cs, N, H and F; the vacancy of a whole NH₄ ion; interstitial Cs, N, H and F; the antisites F on N, F on Cs, F on H, N on Cs, N on H, Cs on F, Cs on N, H on N and N on F. Net charges are in brackets, with any spin. With its electrons paired, each is taken at its usual charges, or, if it has none, at growing charges of both signs, up to one that is too great for it, and beyond 4 only as far as its ions' full charges lead. Unpaired electrons are tried where one of those states has a level for them. A listed state needn't be the defect's stable one anywhere in the gap, and at a high charge may include carriers that the host traps beside it. No molecular ion was calculated as an interstitial. The supercell has 128 atoms, and its images lie 11.0 Å apart. There, at one mean-value k-point, away from Γ, VASP relaxed 148 defect structures with PBEsol, and then, with r²SCAN, each defect's best at each charge that it held. A relaxation stops, often at its first step in the second functional, once it is predicted to gain under 4 meV more in the first or 8 meV in the second, and that gain is counted. One that runs out of steps may have up to 50 meV left. The size correction (after Kumagai and Oba) uses a static permittivity of 6.5 to 9.2 by axis.", "A limit is the Fermi level at which the first of these native defects costs nothing, and says nothing of whether a dopant dissolves or is shallow. The growth may be as rich in F as the element is at 0 K, and isn't limited by the hot gas.", "The remaining notes are on the crystal's structure and ground state.", "The gap in r²SCAN is typically 20 to 30% too narrow, by our tests."], "caution": "Some of these results are doubtful; see the notes after them.", "values": {"host_band_gap_eV": 7.72, "p_type_limit_above_valence_band_eV": 3.95, "n_type_limit_below_conduction_band_eV": 2.0, "growth_for_these_limits": "the one that needs the least gas", "are_only_lower_bounds": true}, "structure": {"cell": {"a": 7.189, "b": 4.139, "c": 13.622}, "sites": [["Cs", "4c", 0.1084, 0.25, 0.1444], ["N", "4c", 0.3574, 0.25, 0.8934], ["H", "4c", 0.2658, 0.25, 0.8331], ["H", "4c", 0.4895, 0.25, 0.8639], ["H", "8d", 0.1698, 0.545, 0.4361], ["F", "4c", 0.1365, 0.25, 0.7398], ["F", "4c", 0.2593, 0.25, 0.4984]], "relaxed_in": "r²SCAN", "starting_structure": "a calculated one from the Materials Project"}, "ground_state": {"method": "r²SCAN", "program": "our DFT code", "energy_above_hull_meV_per_atom": 0, "magnetic_order": "none"}, "notes_on_the_results": {"notes": ["Aligned by the mean electrostatic potential, HSE06's valence-band top lies 0.97 eV below r²SCAN's, and its conduction-band bottom 0.28 eV above r²SCAN's, whose gap is 6.46 eV with the supercell's settings. The chemical potentials are bounded by the crystal's competing phases, calculated in our DFT code with r²SCAN at 0 K, and by H₂ and N₂ at 1000 K and 1 bar, with free energies from CODATA and the NIST-JANAF tables. Any lower form of its own formula is ignored.", "p-type limit: 3.95 eV, counted from the valence-band top into the gap. With the Fermi level there, the F vacancy (+) costs nothing. This is with chemical potentials, counted from the elements at 0 K, of −2.11 eV for Cs, −1.03 eV for N, −0.23 eV for H and −3.65 eV for F, in equilibrium with N₂ gas at 1000 K and 1 bar, solid NH₄F from the Materials Project and solid CsHF₂ from the Materials Project. By these energies the crystal can't form from H₂ and N₂ at 1000 K and 1 bar (−0.71 eV for H and −1.03 eV for N), so the growth that needs the least of those gases is taken, whether or not it is the best. For p-type doping it is usually the worst.", "In that growth, with the Fermi level at the valence-band top, the formation energies, in the order in which the donors would pin it, are −3.95 eV for the F vacancy (+), −7.23 eV for Cs on F (2+), −3.46 eV for interstitial H (+), −6.31 eV for F on N (2+), −9.26 eV for the N vacancy (3+), −2.73 eV for interstitial Cs (+), −5.32 eV for Cs on N (2+), −5.04 eV for H on N (2+), −5.57 eV for Cs on N (3+, spin 1/2), −3.50 eV for the N vacancy (2+, spin 1/2), −1.74 eV for the N vacancy (+), −3.28 eV for N on H (2+), −2.00 eV for interstitial N (2+, spin 1/2), 0.38 eV for H on N (+, spin 1/2), 0.46 eV for F on N (+, spin 1/2), 0.79 eV for interstitial N (+), 0.84 eV for interstitial F (+), 1.39 eV for N on H (+, spin 1/2) and 1.61 eV for Cs on N (+, spin 1/2). For interstitial N (3+), a lower form of N on H (2+) and Cs on N (4+) there is only a rough estimate from PBEsol, by which each would pin the Fermi level later. Around the F vacancy (+), its 2 nearest H (at first 1.57 to 1.76 Å away) move by up to 0.6 Å outwards and 0.1 Å inwards.", "n-type limit: 2.00 eV, counted from the conduction-band bottom into the gap. With the Fermi level there, the Cs vacancy (−) and the NH₄ vacancy (−) cost nothing. This is with chemical potentials, counted from the elements at 0 K, of −2.01 eV for Cs, −1.03 eV for N, −0.23 eV for H and −3.71 eV for F, in equilibrium with N₂ gas at 1000 K and 1 bar, solid CsF from the Materials Project and solid CsHF₂ from the Materials Project. By these energies the crystal can't form from H₂ and N₂ at 1000 K and 1 bar (−0.71 eV for H and −1.03 eV for N), so the growth that needs the least of those gases is taken, whether or not it is the best. For p-type doping it is usually the worst.", "In that growth, with the Fermi level at the conduction-band bottom, the formation energies, in the order in which the acceptors would pin it, are −2.00 eV for the Cs vacancy (−), −2.00 eV for the NH₄ vacancy (−), −1.72 eV for the H vacancy (−), −1.72 eV for interstitial F (−), −3.22 eV for F on H (2−), −3.14 eV for F on Cs (2−), −2.73 eV for N on F (2−), −1.07 eV for the N vacancy (−), −1.01 eV for interstitial H (−), −1.29 eV for N on H (2−), 0.31 eV for interstitial N (−), 1.63 eV for N on Cs (2−), 0.91 eV for F on H (−, spin 1/2), 1.10 eV for N on F (−, spin 1/2), 1.87 eV for F on Cs (−, spin 1/2), 2.18 eV for the F vacancy (−), 2.68 eV for N on H (−, spin 1/2), 2.83 eV for Cs on F (−, spin 1/2) and 4.24 eV for N on Cs (−, spin 1/2). For N on Cs (4−), Cs on F (2−) and Cs on N (2−) there is only a rough estimate from PBEsol, by which each would pin the Fermi level later. Around the Cs vacancy (−), its 7 nearest F (at first 3.02 to 3.18 Å away) move by 0.2 to 0.4 Å outwards, and its 10 nearest H (at first 3.36 to 3.56 Å away) move by under 0.05 Å on average.", "HSE06 often falls short in a gap this wide. DD-RSH-CAM, a hybrid whose exact exchange follows the crystal's screening in r²SCAN, puts the band edges 11.5 eV apart, by our DFT code and without spin–orbit coupling. With its edges in place of HSE06's, the same defects would give a p-type limit of 6.77 eV and an n-type limit of 3.00 eV. That can't be trusted across so large a difference, but the limits from HSE06 are probably too hopeful.", "Interstitial F (2+), F on Cs (2+), F on Cs (+), F on H (2+), F on H (+), N on H (4+), N on H (3+), Cs on F (4+) and Cs on F (3+) are left out, since each doesn't hold that charge here, and takes electrons from the valence band or from distant atoms. The N vacancy (3−), the N vacancy (2−), F on Cs (4−), F on Cs (3−), F on H (4−), F on H (3−), N on H (4−), N on H (3−), Cs on F (4−), Cs on F (3−), Cs on N (4−) and Cs on N (3−) are left out, since each doesn't hold that charge here, and gives electrons to the conduction band or to distant atoms. N on Cs (2+), N on Cs (4+) and interstitial N (3−) are left out, since each gave no energy, so a limit may in truth lie deeper in the gap. Whether a defect holds a charge was tested only in PBEsol or r²SCAN, so a state that is left out might be held with the Fermi level between r²SCAN's band edge and HSE06's. One of the runs for each of the N vacancy (2+, spin 1/2), interstitial N (+), interstitial N (3+), N on H (2+), N on H (4+), interstitial N (−), N on Cs (2−) and N on H (4−) gave no usable energy, so a cheaper form may have been missed."]}, "run_times": {"this_property": ["Our DFT code, r²SCAN single point (32 atoms, 24 k-points): 13 s on 4 vCPUs (AMD EPYC).", "Our DFT code, r²SCAN single point (32 atoms, 96 k-points): 8 s on 16 vCPUs (AMD EPYC).", "Our DFT code, HSE06 single point with band energies (32 atoms, 18 k-points, bands at 1 k-point): 39 s on 16 vCPUs (AMD EPYC).", "Our DFT code, r²SCAN single point with band energies (32 atoms, 48 k-points, bands at 4 k-points): 22 s on 4 vCPUs (AMD EPYC).", "Our DFT code, r²SCAN DFPT Γ-point phonons, permittivity and Born charges with their ground state (32 atoms, 24 k-points, further k-points of its own for the field's response): 57 s on 16 vCPUs (AMD EPYC).", "pydefect, finite-size charge corrections, 168 runs: 2 to 4 s each on 4 vCPUs, summing to 7.5 min.", "Our DFT code, r²SCAN DFPT permittivity and Born charges with their ground state (32 atoms, 24 k-points, further k-points of its own for the field's response): 14 s on 16 vCPUs (AMD EPYC).", "Our DFT code, RPA@r²SCAN dielectric matrix at one q-point with its ground state (32 atoms, 2 k-points, 1,691 empty bands, 150 eV screening cutoff): 65 s on 16 vCPUs (AMD EPYC).", "Our DFT code, DD-RSH-CAM single point (32 atoms, 18 k-points): 63 s on 16 vCPUs (AMD EPYC).", "Our DFT code, DD-RSH-CAM's screened stand-in single point with band energies (32 atoms, 18 k-points, bands at 1 k-point): 93 s on 16 vCPUs (AMD EPYC).", "Its runs, timed or not, include those on the perfect crystal, and any on an element, but not those behind its hull of competing phases."]}}